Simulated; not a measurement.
{"film": "HfN", "face": "HfN(100)", "precursor": "Hf(N(CH3)2)3Cp", "co_reactants": ["NH3"], "abbreviations": {"CpH": "cyclopentadiene, C5H6", "Cp": "cyclopentadienyl, C5H5"}, "about": "A calculated cycle of thermal atomic layer deposition (ALD), in growth on one face of the film itself, so it says nothing of nucleation on another material. Its values are calculated, and use a measurement only where they say so. The precursor and the process may never have been tried, and volatility wasn't calculated. * marks an adsorbed species, (g) a gas and (s) a solid. Formulas show which atoms are joined, and no multiple bonds.", "caveat": "In rev-vdW-DF2's tests of this slab with Cl, CO and an adatom, a finer k-mesh than the energies' moved an energy of adsorption by up to 0.02 eV (1.1%), a wider cell (where the site was the same) by 0.01 eV (0.6%), and more held layers by 0.07 eV (3.0%), where the percentages are of those energies' mean size. Its low work function can bring the program's warning of density in the vacuum, but 7.5 Å more vacuum moved the energies of NH₃, NH₂ and Br by at most 0.001 eV (0.1% of their binding). Vibrations are taken on a rigid slab, so by the reduced mass the stretch of a bond to one of its N, other than H's, can be a quarter or more too low.", "series": ["Thermal ALD on HfN(100) with NH3, in which the metal's precursor changes", "Thermal ALD on HfN(100) from Hf(N(CH3)2)3Cp, in which the co-reactant changes", "Thermal ALD from Hf(N(CH3)2)3Cp and NH3, in which the film or its face changes"], "conditions": "Hf(N(CH3)2)3Cp at 10 Pa for 2 s, then NH3 at 100 Pa for 10 s, each followed by 5 s in vacuum.", "method": {"slab": "The slab was cut from the crystal at rev-vdW-DF2's lattice (a = 4.529 Å), and is 6.9 Å thick, with its lowest 50% of atoms held and Hf and N outermost. In rev-vdW-DF2 it had the lowest surface energy of 6 endings with the film's own formula, of 6 low-index faces that aren't polar, each in its smallest cell.", "dft": "Plane-wave PAW DFT in our DFT code. Each adsorbed fragment and each step was calculated alone on a slab about 11 to 14 Å wide. Learned potentials proposed poses and paths, and rev-vdW-DF2 gave the structures and the adsorbates' harmonic vibrations. r²SCAN+rVV10, optB88-vdW and RPBE are single points on those. optB88-vdW is close kin to rev-vdW-DF2, so their agreement shows little. RPBE has no dispersion, and can leave a molecule unbound on those structures, which acts as a false barrier to its landing, so its kinetics means little for bulky precursors.", "network": "The steps were listed by rule: the loss of each ligand, the scissions of small fragments, chosen transfers of H and of ligands, and the ways to volatile products. A step outside that list may be faster. A metal complex or silane that any of our cycles doses is taken only in the pose in which it lands, even where a step makes it on the face. Some have a form that is lower by 0.2 to about 2 eV, so such a step can be far too slow. A larger ligand breaks down only by the one or two routes that a rough search with the learned potential PET-MAD found easiest, and takes H in one order. That choice matters: for one Ru precursor, adding other cycles' carbon fragments cut the growth 7 to 600 times, and the precursor's own deposition thousands of times. On a nitride the metal can also take one NH3, or a fragment of it, which may have fewer H as ligands leave. It keeps that while its other ligands leave in one assumed order. The metal and its N then join a nitride as at a kink, bare or with one adsorbed O, or in the further run with one halogen, and nitrides can grow in every run. No N bridges two adsorbed metal atoms, and the slab's own N can be bonded to, but leaves only by way of the solid. An amine or a hydrazine gives the metal N only by breaking on the face. For crowding, species with only N, H and the metal count as a co-reactant's, whichever reactant brought their N.", "rates": "Harmonic transition-state theory, on the adsorbates' own modes less a saddle's lowest, with those under 50 cm⁻¹ raised to that, and ideal gases with their full entropy. There's no tunnelling, and equivalent paths count once. Diffusion and a molecule's landing in its adsorbed state are assumed to have no barrier. An atom joins or leaves a solid, with no barrier, as a bare adatom. On a flat face a lone one usually lies well above the solid, so the last ligand may leave more easily at a real step or island. A metal atom can also do so with one of the face's O, as at a kink, and in a further run with one halogen. Either can give etching, which may or may not be real. Where DFT's layers of a compound film's own elements, or of Al or Zn, gather into islands, atoms also pass straight between those and the solids, which can speed etching as well as growth, though a step's values are a lone adatom's. Other atoms first have to leave theirs.", "simulation": "Our own mean-field rate equations, with 15 sites a nm² and nothing fitted to measurements, ran from the clean face for up to 100 cycles. Residues can go on building up for thousands, so even a growth that isn't marked as still changing may later fall, or stop. By-products never return, one with a metal, Si or B but no C or H leaves no faster than its vapour pressure in that functional allows (where it isn't also a reactant, and the calculated solids and 100 Pa of O2 can make it up; RPBE's is often many powers of ten above the others', and can give false etching), and the face keeps its structure. In a cycle, residues stay on top and block the face, and a solid that their chemical potentials favour is only noted. The precursor was also run by itself, on the steps that all its cycles on this face share, and once more with its metal's carbides, nitrides, oxides and phosphides free to grow and one atomic layer of the film within reach. Any carbon of its own can also become graphite, with no barrier, in a third such run, and in no other. In those three its own O, and its N except on a nitride, are crowded as its other fragments are. No other solid has a surface of its own, so the model can miss the growth of an oxide that ends a real window. The cycles ended sooner only where they repeated exactly, or were very slow to integrate. Any others are marked as still changing if their deposit varied by over 5% plus 0.005 atoms a nm² in the last 30, unless they swing. A swing's mean can depend on the time steps. The metal and each calculated compound of the film's two elements can grow, with no barrier to nucleation or to mixing, though a bare metal atom reaches a compound only through its pure solid, and one atomic layer of the earlier film can react in each cycle, or in the whole of a reactant's run by itself. Many windows rest on that depth. Bare foreign adatoms that are under 1e-20 a site name no solid, unless the face also holds islands of them, or bare carbon chains.", "crowding": "A fragment's binding weakens as in DFT's layers of it, or of one with the same two or more atoms other than H, and steeply beyond the densest, which a small cell can make too sharp for a large ligand. Any other, and NH3, is raised by the layer's spreading pressure times its van der Waals footprint, and if it's volatile by at most its binding. Any attraction in DFT's layers is left out, unless single atoms gather into islands. A gas with a calculated vapour pressure counts as volatile above 1e-4 Pa, a sharp switch that can itself start or stop the growth. Only this cycle's own layers lend their curves, so another cycle on this face may crowd the same fragment differently. A molecule that may lie on top of the layer takes almost no room, so one that evaporates slowly can pile up past a layer. A metal complex's saddle is raised as its reactants are, and any other by the mean of its two sides. There are no hydrogen bonds between unlike species, so NH3 and H2O are hindered too much. In 5678 of our rev-vdW-DF2 calculations of a fragment or a saddle in a layer of another, made after this rule was chosen, the mean rise was 0.52 eV, and 0.80 eV by this rule, whose mean error was 0.50 eV (77% of the rises' mean size). 40% of those layers were of O, CO, Cl or F, and 75% on pure metals. A full layer can jam, since a step's products need their whole size in it, which can give a false lack of growth. Growth can be very sensitive to those sizes: making one residue 7% smaller cut one cycle's a hundredfold, and giving fragments that differ only in H their own sizes, in place of one, moved some onsets by over 200 K, in several functionals alike. The model also assumes that H crowds only H, that bare metal atoms crowd only each other, that a co-reactant's own O, N, halogen, Si, B, Al or Zn species crowd only each other (but for O beside a halide or oxide precursor), and that all the rest crowd each other. In DFT's layers those groups do crowd each other. The assumption stands in for a real layer's defects and for reactions on top of it, so the groups' amounts can add up to more than a real face holds. One further run has a single group. Where a layer was calculated in two cells, and its lone fragment binds more strongly in the wider one than in the narrower, that gain is left out, as is any smaller repulsion."}, "checks_against_measurements": ["This model missed our pass mark against published processes (70% of each outcome right, and temperatures within 50 K, better than guessing their median and 75% in order). So did an earlier version, whose cases guided its changes. It ran at its own doses, on flat faces, and is fitted to no case, but wasn't built blind to any. Growth counted, self-limited or not, at any temperature that the paper tried, unless one foreign solid stayed favoured. The figures are rev-vdW-DF2's. Its new cases are too few for a pass. Of 6 processes that grew the metal, it grew it in 3, but all of those are just old cases with one more dose. In 6 that grew an oxide or a nitride, it grew no metal, but nothing else either. For 7 precursors, its temperatures of decomposition were a mean 219 K from the published ones (42% of the absolute temperature; +162 K with its sign), or 120 K (23%; +40 K) if their carbon can become graphite, against 85 K for guessing their median. Many of the published ones are only upper bounds, and one is disputed. On the old cases, which are no test of the changes, it grew the metal in 19 of the 24 that did (RPBE in 4, and rev-vdW-DF2 in 2 if every adsorbate crowds every other), and wrongly in 3 of the 11 that didn't. It was off by 78 K (16%; +58 K) in 18 lowest reported temperatures of growth, against 47 K for guessing, and by 267 K (50%; +255 K) in 8 of decomposition, or 126 K (24%; +37 K) with graphite, against 86 K. Temperatures outside 50 to 650 °C count as those ends, and without graphite 9 of the 15 precursors didn't decompose below 650 °C. Most of the processes that grew the metal burn the ligands of Ru, Rh or Ir, and none confirms the model's growth from a chloride, or of a silicide or an aluminide.", "The model also missed our pass mark on published processes for Co, Cu, Ni, Pt, W and four nitrides, with no silicide or aluminide among them. They were listed beforehand, but the model was then changed after runs on closely related cycles, and a few weren't calculated. In rev-vdW-DF2 it grew the metal in 13 of 15 that did (7 if every adsorbate crowds every other, and 4 in RPBE), though two of those were only a Cu precursor's own decomposition. The count stayed at 13 until more of nitrogen's steps were added, which made it 14, but that came after these results had been seen, so the gain is no test. It grew the metal in just 2 of 12 more that had been set aside as poorer tests. It grew a conducting nitride in 2 of 10 that did, and only from 450 °C. Of 28 that gave an oxide, another nitride or nothing, it wrongly grew the conductor in 11 (4 with that crowding), and nothing in 14. With O₂ or O₃ as the only co-reactant, all 12 processes of Co, Cu, Ni and W really gave oxides, but it gave the metal in 7. It was off by a mean 122 K (23% of the absolute temperature; +89 K with its sign) in 11 lowest reported temperatures of growth, most of all on the nitrides, against 79 K for guessing their median. In 11 temperatures of decomposition, many only bounds and none on Cu or Ni, it was off by 264 K (51%; +264 K), or 135 K (26%; +84 K) with graphite, against 66 K. Those figures count as 650 °C the 2 that didn't grow below that, and the 7 that didn't decompose (1 with graphite).", "Against the tabulated enthalpies of 26 whole reactions of 12 precursors (halides, carbonyls and RuO₄), for each molecule of precursor, the mean absolute error was 1.57 eV (47% of the mean size) in rev-vdW-DF2, 1.59 (47%) in r²SCAN+rVV10, 1.94 (57%) in optB88-vdW and 1.76 (52%) in RPBE. Every one was too far uphill in every method, so the methods' spread doesn't show this error. VASP repeated three of them in all but RPBE, and was a further 0.05 to 0.36 eV uphill (2% to 13% of the error). In rev-vdW-DF2, 93 differences between them of over 0.3 eV (5.1 on average) were 15% off, and 95% had the right sign. So rev-vdW-DF2 missed our pass mark (0.5 eV and 15%). For 3 that burn two precursors' ligands, the mean absolute error was 5.53 eV (8.9% of the mean size) in rev-vdW-DF2, 4.46 (7.1%) in r²SCAN+rVV10, 5.67 (9.1%) in optB88-vdW and 4.88 (7.8%) in RPBE. So rev-vdW-DF2 missed our pass mark (the same).", "Against 15 barriers of small molecules on Ru, Rh, Ir and NiAl, derived from measurements (three are those of functionals that match molecular beams, one of them RPBE), the mean absolute error was 0.41 eV (46% of the mean size) in rev-vdW-DF2, 0.50 (55%) in r²SCAN+rVV10, 0.35 (39%) in optB88-vdW and 0.16 (18%) in RPBE. On average rev-vdW-DF2 put the 7 from the gas 0.56 eV (77%) too low, the 5 splittings on the surface 0.29 eV (31%) too low and the 3 recombinations 0.28 eV (22%) too high. In rev-vdW-DF2, 29 differences between them of over 0.2 eV (0.87 on average) were 58% off, and 86% had the right sign. So rev-vdW-DF2 missed our pass mark (0.2 eV and 25%, with differences under 50% off and 85% right in sign). RPBE met it. Trends between faces are barely tested. No measured case had a halogen, a precursor or a large ligand, or was on Mo or a silicide.", "Against 9 binding energies of H, O and small molecules on Ru, Rh and Ir, derived from measurements, the mean absolute error was 0.33 eV (29% of the mean size) in rev-vdW-DF2, 0.49 (43%) in r²SCAN+rVV10, 0.33 (29%) in optB88-vdW and 0.29 (25%) in RPBE. In rev-vdW-DF2, all of them were too strong. RPBE's error is mostly that of NH₃ and two alkanes, which it binds too weakly or not at all. In rev-vdW-DF2, 7 differences between them of over 0.2 eV (0.61 on average) were 25% off, and 100% had the right sign. So rev-vdW-DF2 missed our pass mark (0.2 eV and 25%, with differences under 50% off and 85% right in sign). Trends between faces are barely tested. No measured case had a halogen, a precursor or a large ligand, or was on Mo or a compound."], "this_network": {"fragments": 101, "steps": {"with a saddle": 178, "with no saddle on their lowest proposed path": 4, "with an estimated top": 17}, "layers": 15}, "how_steps_are_given": "Each functional's list is the reaction energy and the barrier (electronic, in eV), and log10 of the rate constant per second at 200, 300 and 400 °C. All are for the bare face, and count from reactants that lie apart, so crowding changes them. A rate is the constant times each reactant's coverage, and a landing's is for one site at its dose's pressure. The bonds and the prefactor are rev-vdW-DF2's, and the prefactor goes with the electronic barrier at 300 °C. The lists of fastest steps rank only scissions, chosen transfers and desorption, and not additions or most other reverse steps, which may be faster.", "cycle": {"simulation": "rev-vdW-DF2's at 475 °C", "outcome": "self-limited growth, off the film's composition", "its last cycle's balance for each Hf atom, to two figures, without traces but with side reactions, which an endless supply of gas can make huge": "Hf(N(CH3)2)3Cp(g) + 5800 NH3(g) → 0.33 Hf3N4(s) + 0.77 CpH(g) + 0.083 CH3NCH2(g) + 1.1 C2H4(g) + 0.68 C2H2(g) + 3 HCN(g) + 8600 H2(g) + 2900 N2(g) + 0.28 CH3(g)", "route": "One closed route along that cycle's net flows, for one unit of Hf3N4. Others run beside it, so its net reaction needn't be the balance.", "net": {"reaction": "3 Hf(N(CH3)2)3Cp(g) + 4 NH3(g) → Hf3N4(s) + 3 CpH(g) + 9/2 C2H4(g) + 9 HCN(g) + 18 H2(g)", "electronic energy, and free energy at 200, 300 and 400 °C with each gas at 1 bar, in eV": {"rev-vdW-DF2": [21.57, -1.0, -4.7, -8.42], "r²SCAN+rVV10": [24.03, 1.46, -2.24, -5.96], "optB88-vdW": [20.77, -1.8, -5.5, -9.22], "RPBE": [19.13, -3.44, -7.15, -10.87]}, "agreement": "The functionals agree on the sign at 300 °C, where they differ by up to 4.91 eV, or 100% of its mean size."}, "doses": [{"dose": "Hf(N(CH3)2)3Cp", "sum": "3 Hf3N4(s) + 3 Hf(N(CH3)2)3Cp(g) → 12 HfN(s) + 3 cyclo[CCHCHCHCH]* + 9/2 C2H4(g) + 9 HCN(g) + 15 H2(g)", "steps": [{"step": "Hf(N(CH3)2)3Cp(g) → Hf(N(CH3)2)3(Cp)*", "times": "3", "rev-vdW-DF2": [-2.34, 0.0, 3.6, 3.6, 3.5], "r²SCAN+rVV10": [-2.99, 0.0, 3.6, 3.6, 3.5], "optB88-vdW": [-2.65, 0.0, 3.6, 3.6, 3.5], "RPBE": [0.85, 0.85, -16.0, -14.1, -12.8]}, {"step": "Hf(N(CH3)2)3(Cp)* → Hf(N(CH3)2)2(Cp)* + N(CH3)2*", "times": "3", "note": "Its top isn't a converged saddle, but is held where a learned potential's was.", "rev-vdW-DF2": [-0.96, 0.02, 12.0, 12.0, 12.0], "r²SCAN+rVV10": [-1.02, 0.0, 12.4, 12.4, 12.3], "optB88-vdW": [-0.97, 0.01, 12.1, 12.1, 12.1], "RPBE": [-1.52, 0.01, 12.1, 12.1, 12.1], "log10_prefactor": 12.2}, {"step": "Hf(N(CH3)2)2(Cp)* → Hf(N(CH3)2)(Cp)* + N(CH3)2*", "times": "3", "rev-vdW-DF2": [0.09, 0.91, 4.3, 6.0, 7.1], "r²SCAN+rVV10": [-0.01, 0.89, 4.6, 6.2, 7.3], "optB88-vdW": [0.05, 0.86, 4.9, 6.4, 7.5], "RPBE": [-0.35, 0.66, 7.0, 8.2, 9.0], "bonds_at_the_saddle": "Hf–N 3.63 Å", "log10_prefactor": 14.0}, {"step": "N(CH3)2* → CH3NCH2* + H*", "times": "9", "rev-vdW-DF2": [0.17, 0.8, 4.2, 5.6, 6.5], "r²SCAN+rVV10": [-0.11, 0.85, 3.7, 5.1, 6.1], "optB88-vdW": [0.03, 0.78, 4.5, 5.8, 6.7], "RPBE": [0.11, 0.99, 2.2, 3.9, 5.1], "bonds_at_the_saddle": "C–H 2.09 Å", "log10_prefactor": 12.6}, {"step": "CH3NCH2* → CH3NCH* + H*", "times": "9", "rev-vdW-DF2": [0.15, 0.7, 6.7, 7.8, 8.6], "r²SCAN+rVV10": [0.14, 0.77, 6.0, 7.3, 8.1], "optB88-vdW": [0.09, 0.72, 6.6, 7.7, 8.5], "RPBE": [0.15, 0.82, 5.4, 6.7, 7.7], "bonds_at_the_saddle": "C–H 1.69 Å", "log10_prefactor": 14.0}, {"step": "CH3NCH* → CH2NCH* + H*", "times": "9", "rev-vdW-DF2": [0.57, 1.24, 1.2, 3.1, 4.6], "r²SCAN+rVV10": [0.29, 1.16, 1.9, 3.8, 5.1], "optB88-vdW": [0.43, 1.17, 1.9, 3.7, 5.1], "RPBE": [0.64, 1.39, -0.5, 1.8, 3.4], "bonds_at_the_saddle": "C–H 1.83 Å", "log10_prefactor": 14.0}, {"step": "CH2NCH* → HCN* + CH2*", "times": "9", "rev-vdW-DF2": [-0.11, 0.81, 5.3, 6.7, 7.7], "r²SCAN+rVV10": [-0.41, 0.72, 6.2, 7.4, 8.3], "optB88-vdW": [-0.22, 0.75, 5.9, 7.2, 8.1], "RPBE": [-0.2, 0.82, 5.1, 6.6, 7.6], "bonds_at_the_saddle": "N–C 1.93 Å", "log10_prefactor": 13.8}, {"step": "HCN* → HCN(g)", "times": "9", "rev-vdW-DF2": [1.82, 1.82, -2.2, 1.1, 3.4], "r²SCAN+rVV10": [2.22, 2.22, -6.5, -2.4, 0.4], "optB88-vdW": [1.94, 1.94, -3.4, 0.0, 2.5], "RPBE": [1.29, 1.29, 3.5, 5.7, 7.3], "log10_prefactor": 17.1}, {"step": "2 CH2* → C2H4*", "times": "9/2", "rev-vdW-DF2": [-0.79, 0.81, 4.5, 6.1, 7.1], "r²SCAN+rVV10": [-0.55, 1.11, 1.4, 3.5, 4.9], "optB88-vdW": [-0.7, 0.87, 3.9, 5.6, 6.7], "RPBE": [-0.85, 0.92, 3.4, 5.1, 6.3], "bonds_at_the_saddle": "C–C 2.32 Å", "log10_prefactor": 13.2}, {"step": "C2H4* → C2H4(g)", "times": "9/2", "rev-vdW-DF2": [0.98, 0.98, 5.9, 7.7, 8.9], "r²SCAN+rVV10": [1.46, 1.46, 0.8, 3.5, 5.3], "optB88-vdW": [1.14, 1.14, 4.2, 6.3, 7.7], "RPBE": [0.53, 0.53, 10.7, 11.7, 12.3], "log10_prefactor": 16.3}, {"step": "2 H* → H2*", "times": "15", "rev-vdW-DF2": [0.57, 1.15, 0.9, 3.0, 4.5], "r²SCAN+rVV10": [0.92, 1.37, -1.5, 1.1, 2.9], "optB88-vdW": [0.73, 1.28, -0.5, 1.8, 3.5], "RPBE": [0.76, 1.35, -1.2, 1.3, 3.0], "bonds_at_the_saddle": "H–H 1.17 Å", "log10_prefactor": 13.1}, {"step": "H2* → H2(g)", "times": "15", "rev-vdW-DF2": [0.15, 0.15, 12.4, 12.5, 12.6], "r²SCAN+rVV10": [0.22, 0.22, 11.7, 11.9, 12.1], "optB88-vdW": [0.16, 0.16, 12.3, 12.5, 12.5], "RPBE": [-0.05, 0.0, 13.0, 13.1, 13.1], "log10_prefactor": 13.9}, {"step": "Hf3N4(s) → 3 HfN(s) + N*", "times": "3", "reaction_energy_eV": {"rev-vdW-DF2": 1.29, "r²SCAN+rVV10": 1.35, "optB88-vdW": 1.24, "RPBE": 0.97}}, {"step": "Hf(N(CH3)2)(Cp)* + N* → Hf(N(CH3)2)CpN*", "times": "3", "rev-vdW-DF2": [-2.3, 0.34, 9.0, 9.6, 10.0], "r²SCAN+rVV10": [-2.23, 0.42, 8.2, 9.0, 9.5], "optB88-vdW": [-2.22, 0.39, 8.5, 9.2, 9.7], "RPBE": [-2.24, 0.43, 8.1, 8.9, 9.4], "bonds_at_the_saddle": "Hf–N 2.91 Å", "log10_prefactor": 12.6}, {"step": "Hf(N(CH3)2)CpN* → HfCpN* + N(CH3)2*", "times": "3", "rev-vdW-DF2": [0.96, 1.43, -1.7, 0.9, 2.7], "r²SCAN+rVV10": [0.91, 1.34, -0.8, 1.6, 3.4], "optB88-vdW": [0.89, 1.37, -1.1, 1.4, 3.1], "RPBE": [0.56, 1.34, -0.9, 1.6, 3.3], "bonds_at_the_saddle": "Hf–N 3.47 Å", "log10_prefactor": 13.4}, {"step": "HfCpN* → HfN* + (Cp)*", "times": "3", "note": "Its top is the highest of several saddles.", "rev-vdW-DF2": [0.52, 0.86, 3.8, 5.3, 6.4], "r²SCAN+rVV10": [0.59, 0.92, 3.3, 4.9, 6.0], "optB88-vdW": [0.46, 0.82, 4.3, 5.8, 6.8], "RPBE": [0.77, 1.25, -0.3, 1.9, 3.5], "bonds_at_the_saddle": "Hf–C 2.98 Å", "log10_prefactor": 12.9}, {"step": "(Cp)* → cyclo[CCHCHCHCH]* + H*", "times": "3", "rev-vdW-DF2": [0.37, 1.6, -3.6, -0.8, 1.1], "r²SCAN+rVV10": [0.07, 1.48, -2.3, 0.2, 2.0], "optB88-vdW": [0.23, 1.56, -3.1, -0.5, 1.4], "RPBE": [0.3, 1.57, -3.2, -0.5, 1.3], "bonds_at_the_saddle": "C–H 1.68 Å", "log10_prefactor": 13.2}, {"step": "HfN* → HfN(s), as at a kink, with no saddle by assumption", "times": "3", "reaction_energy_eV": {"rev-vdW-DF2": -3.27, "r²SCAN+rVV10": -3.31, "optB88-vdW": -3.12, "RPBE": -2.89}}]}, {"dose": "NH3", "sum": "12 HfN(s) + 3 cyclo[CCHCHCHCH]* + 4 NH3(g) → 4 Hf3N4(s) + 3 CpH(g) + 3 H2(g)", "steps": [{"step": "NH3(g) → NH3*", "times": "4", "rev-vdW-DF2": [-1.07, 0.0, 5.3, 5.2, 5.2], "r²SCAN+rVV10": [-1.17, 0.0, 5.3, 5.2, 5.2], "optB88-vdW": [-1.11, 0.0, 5.3, 5.2, 5.2], "RPBE": [-0.59, 0.0, 5.3, 5.2, 5.2]}, {"step": "NH3* → NH2* + H*", "times": "4", "rev-vdW-DF2": [-0.43, 1.02, 2.7, 4.3, 5.4], "r²SCAN+rVV10": [-0.74, 0.99, 3.0, 4.5, 5.6], "optB88-vdW": [-0.59, 1.06, 2.3, 4.0, 5.2], "RPBE": [-0.46, 1.06, 2.2, 3.9, 5.1], "bonds_at_the_saddle": "N–H 1.46 Å", "log10_prefactor": 13.3}, {"step": "cyclo[CCHCHCHCH]* + H* → (Cp)*", "times": "3", "rev-vdW-DF2": [-0.37, 1.23, -0.8, 1.6, 3.2], "r²SCAN+rVV10": [-0.07, 1.41, -2.7, 0.0, 1.9], "optB88-vdW": [-0.23, 1.33, -1.8, 0.7, 2.5], "RPBE": [-0.3, 1.27, -1.2, 1.2, 2.9], "bonds_at_the_saddle": "C–H 1.68 Å", "log10_prefactor": 12.4}, {"step": "(Cp)* + H* → CpH*", "times": "3", "rev-vdW-DF2": [0.61, 1.42, -2.8, -0.2, 1.7], "r²SCAN+rVV10": [0.62, 1.52, -3.9, -1.1, 0.9], "optB88-vdW": [0.63, 1.44, -3.0, -0.4, 1.5], "RPBE": [0.65, 1.5, -3.7, -0.9, 1.0], "bonds_at_the_saddle": "C–H 1.68 Å", "log10_prefactor": 12.3}, {"step": "CpH* → CpH(g)", "times": "3", "rev-vdW-DF2": [1.72, 1.72, -0.3, 2.8, 5.0], "r²SCAN+rVV10": [2.26, 2.26, -6.1, -1.9, 1.0], "optB88-vdW": [1.93, 1.93, -2.5, 1.0, 3.5], "RPBE": [0.63, 0.63, 11.4, 12.5, 13.1], "log10_prefactor": 18.0}, {"step": "NH2* → NH* + H*", "times": "8", "rev-vdW-DF2": [0.66, 1.87, -4.5, -1.3, 0.9], "r²SCAN+rVV10": [0.42, 1.88, -4.6, -1.5, 0.8], "optB88-vdW": [0.47, 1.81, -3.8, -0.8, 1.4], "RPBE": [0.33, 1.72, -2.9, 0.0, 2.0], "bonds_at_the_saddle": "N–H 1.61 Å", "log10_prefactor": 15.1}, {"step": "2 NH* → NH2* + N*", "times": "4", "rev-vdW-DF2": [0.31, 0.72, 5.0, 6.1, 6.9], "r²SCAN+rVV10": [0.36, 0.76, 4.6, 5.8, 6.7], "optB88-vdW": [0.39, 0.82, 3.9, 5.3, 6.2], "RPBE": [0.72, 1.11, 0.9, 2.7, 4.0], "bonds_at_the_saddle": "N–H 1.33 Å, N–H 1.31 Å", "log10_prefactor": 12.5}, {"step": "3 HfN(s) + N* → Hf3N4(s)", "times": "4", "reaction_energy_eV": {"rev-vdW-DF2": -1.29, "r²SCAN+rVV10": -1.35, "optB88-vdW": -1.24, "RPBE": -0.97}}, {"step": "2 H* → H2*", "times": "3", "values": "as above"}, {"step": "H2* → H2(g)", "times": "3", "values": "as above"}]}]}, "competing_reactions": {"fastest_steps_of_each_reactant_and_ligand": {"Hf(N(CH3)2)3(Cp)*": [{"step": "Hf(N(CH3)2)3(Cp)* → Hf(N(CH3)2)2(Cp)* + N(CH3)2*", "values": "as above"}, {"step": "Hf(N(CH3)2)3(Cp)* → Hf(cyclo[CCHCHCHCH])(N(CH3)2)3* + H*", "rev-vdW-DF2": [-1.26, 0.8, 6.7, 7.8, 8.6], "r²SCAN+rVV10": [-1.48, 0.7, 7.7, 8.7, 9.3], "optB88-vdW": [-1.4, 0.82, 6.5, 7.7, 8.5], "RPBE": [-1.69, 0.61, 8.8, 9.5, 10.1], "bonds_at_the_saddle": "C–H 1.55 Å", "log10_prefactor": 14.9}, {"step": "Hf(N(CH3)2)3(Cp)* → Hf(CH3NCH2)(N(CH3)2)2(Cp)* + H*", "rev-vdW-DF2": [-0.85, 1.14, 2.6, 4.4, 5.7], "r²SCAN+rVV10": [-1.12, 1.15, 2.5, 4.3, 5.6], "optB88-vdW": [-0.94, 1.12, 2.8, 4.6, 5.8], "RPBE": [-1.12, 1.21, 1.8, 3.8, 5.2], "bonds_at_the_saddle": "C–H 1.75 Å", "log10_prefactor": 14.4}, {"step": "Hf(N(CH3)2)3(Cp)* → Hf(N(CH3)2)3Cp(g)", "rev-vdW-DF2": [2.34, 2.34, -1.4, 2.7, 5.6], "r²SCAN+rVV10": [2.99, 2.99, -8.4, -3.0, 0.8], "optB88-vdW": [2.65, 2.65, -4.7, 0.0, 3.3], "RPBE": [-0.85, 0.0, 13.0, 13.1, 13.1], "log10_prefactor": 23.3}], "NH3*": [{"step": "NH3* + NH* → 2 NH2*", "rev-vdW-DF2": [-1.08, 0.0, 13.0, 13.1, 13.1], "r²SCAN+rVV10": [-1.15, 0.0, 13.0, 13.1, 13.1], "optB88-vdW": [-1.06, 0.0, 13.0, 13.1, 13.1], "RPBE": [-0.8, 0.0, 13.0, 13.1, 13.1], "bonds_at_the_saddle": "N–H 1.41 Å, N–H 1.25 Å", "log10_prefactor": 13.1}, {"step": "NH3* + N* → NH2* + NH*", "rev-vdW-DF2": [-1.4, 0.0, 13.0, 13.1, 13.1], "r²SCAN+rVV10": [-1.51, 0.0, 13.0, 13.1, 13.1], "optB88-vdW": [-1.45, 0.0, 13.0, 13.1, 13.1], "RPBE": [-1.52, 0.0, 13.0, 13.1, 13.1], "bonds_at_the_saddle": "N–H 1.44 Å, N–H 1.26 Å", "log10_prefactor": 13.1}, {"step": "N(CH3)2* + NH3* → HN(CH3)2* + NH2*", "rev-vdW-DF2": [0.01, 0.01, 10.0, 10.2, 10.3], "r²SCAN+rVV10": [-0.01, 0.0, 10.3, 10.4, 10.5], "optB88-vdW": [0.01, 0.01, 10.1, 10.2, 10.4], "RPBE": [0.22, 0.22, 7.8, 8.4, 8.8], "bonds_at_the_saddle": "N–H 1.31 Å, N–H 1.33 Å", "log10_prefactor": 10.3}, {"step": "NH3* → NH3(g)", "rev-vdW-DF2": [1.07, 1.07, 4.5, 6.3, 7.5], "r²SCAN+rVV10": [1.17, 1.17, 3.4, 5.4, 6.7], "optB88-vdW": [1.11, 1.11, 4.1, 5.9, 7.2], "RPBE": [0.59, 0.59, 9.6, 10.5, 11.1], "log10_prefactor": 15.7}, {"step": "NH3* → NH2* + H*", "values": "as above"}], "N(CH3)2*": [{"step": "N(CH3)2* + NH3* → HN(CH3)2* + NH2*", "values": "as above"}, {"step": "N(CH3)2* → CH3NCH2* + H*", "values": "as above"}], "(Cp)*": [{"step": "(Cp)* → cyclo[CCHCHCHCH]* + H*", "values": "as above"}]}, "the_precursor_alone": {"about": "One dose and purge of the precursor on the clean face at 400 °C, in rev-vdW-DF2's simulation.", "gases_given_off_less_taken_up_per_nm2": {"H2(g)": 13, "HCN(g)": 6.1, "C2H4(g)": 3.3, "Hf(N(CH3)2)3Cp(g)": -2.9, "CH3NCH2(g)": 1.5, "CH3(g)": 0.31, "CH4(g)": 0.073}, "left_on_each_nm2": {"Hf(cyclo[CCHCHCHCH])*": 2.3, "CN*": 1.0, "cyclo[CCHCHCHCH]*": 0.55, "Hf*": 0.54}, "one_of_its_routes": "Hf(N(CH3)2)3Cp(g) → Hf(cyclo[CCHCHCHCH])* + 3 CH3NCH2(g) + 2 H2(g)", "steps": [{"step": "Hf(N(CH3)2)3Cp(g) → Hf(N(CH3)2)3(Cp)*", "values": "as above"}, {"step": "Hf(N(CH3)2)3(Cp)* → Hf(N(CH3)2)2(Cp)* + N(CH3)2*", "values": "as above"}, {"step": "Hf(N(CH3)2)2(Cp)* → Hf(N(CH3)2)(Cp)* + N(CH3)2*", "values": "as above"}, {"step": "Hf(N(CH3)2)(Cp)* → Hf(Cp)* + N(CH3)2*", "rev-vdW-DF2": [1.18, 1.66, -4.2, -1.1, 1.0], "r²SCAN+rVV10": [1.08, 1.72, -4.9, -1.7, 0.5], "optB88-vdW": [1.13, 1.63, -3.9, -0.9, 1.2], "RPBE": [0.46, 1.56, -3.1, -0.3, 1.7], "bonds_at_the_saddle": "Hf–N 3.41 Å", "log10_prefactor": 13.4}, {"step": "Hf(Cp)* → Hf(cyclo[CCHCHCHCH])* + H*", "rev-vdW-DF2": [-0.05, 1.2, 1.4, 3.3, 4.7], "r²SCAN+rVV10": [-0.31, 1.16, 1.8, 3.6, 4.9], "optB88-vdW": [-0.17, 1.21, 1.3, 3.2, 4.6], "RPBE": [0.17, 1.58, -2.7, -0.1, 1.8], "bonds_at_the_saddle": "C–H 1.62 Å", "log10_prefactor": 13.8}, {"step": "N(CH3)2* → CH3NCH2* + H*", "times": "3", "values": "as above"}, {"step": "CH3NCH2* → CH3NCH2(g)", "times": "3", "rev-vdW-DF2": [1.97, 1.97, -3.6, 0.0, 2.5], "r²SCAN+rVV10": [2.43, 2.43, -8.5, -4.1, -1.0], "optB88-vdW": [2.15, 2.15, -5.5, -1.6, 1.1], "RPBE": [1.34, 1.34, 3.1, 5.5, 7.2], "log10_prefactor": 17.3}, {"step": "2 H* → H2*", "times": "2", "values": "as above"}, {"step": "H2* → H2(g)", "times": "2", "values": "as above"}]}, "by_thermodynamics": {"about": "Each reactant's most favourable overall reaction by itself or with the film, whatever its rate, among the calculated solids and this network's gases, by rev-vdW-DF2's free energy at 300 °C.", "Hf(N(CH3)2)3Cp": {"reaction": "5 HfN(s) + Hf(N(CH3)2)3Cp(g) → 2 Hf3N4(s) + 21/4 C(s) + 23/4 CH4(g)", "electronic energy, and free energy at 200, 300 and 400 °C with each gas at 1 bar, in eV": {"rev-vdW-DF2": [-6.93, -9.89, -10.41, -10.92], "r²SCAN+rVV10": [-7.93, -10.89, -11.41, -11.92], "optB88-vdW": [-7.21, -10.17, -10.69, -11.2], "RPBE": [-5.91, -8.87, -9.39, -9.9]}, "agreement": "The functionals agree on the sign at 300 °C, where they differ by up to 2.02 eV, or 19% of its mean size."}, "NH3": {"reaction": "3 HfN(s) + NH3(g) → Hf3N4(s) + 3/2 H2(g)", "electronic energy, and free energy at 200, 300 and 400 °C with each gas at 1 bar, in eV": {"rev-vdW-DF2": [-0.07, -0.45, -0.47, -0.5], "r²SCAN+rVV10": [-0.35, -0.73, -0.75, -0.77], "optB88-vdW": [-0.27, -0.65, -0.67, -0.69], "RPBE": [0.44, 0.06, 0.04, 0.02]}, "agreement": "The functionals disagree on the sign at 300 °C, where they differ by up to 0.79 eV, or 164% of its mean size."}}, "decomposition_in_the_gas": {"method": "Single points in Gaussian bases in our DFT code, on PBE0-D3(BJ) structures, for the single steps that a search with the learned potential OrbMol-v2 found likeliest. Saddles have transition-state theory's rates, and bonds that break without one a ceiling, from rejoining at every collision. The rates are for 10 Pa of the vapour in 100 Pa of N2, and are forward ones alone, so less is lost where the products rejoin. Surfaces, chains and routes of several steps aren't counted, and can be far faster. Against 5 measured rates of silanes' and aluminium alkyls' eliminations at high pressure, the rates were off by a mean factor of 18.1 in ωB97M-V, 19.8 in PBE0-D3(BJ) and 86.0 in r²SCAN-D4. As free-energy barriers, in ωB97M-V, 8 differences between them of over 0.2 eV (0.68 on average) were 29% off, and 100% had the right sign. So ωB97M-V missed our pass mark (tenfold, with differences under 50% off and 85% right in sign). No transition metal's rate was checked, nor the slowing at low pressure. These rates aren't in the simulation.", "Hf(N(CH3)2)3Cp": {"fastest_at_400_°C": "Hf(N(CH3)2)3Cp → Hf(CH3NCH2)(N(CH3)2)Cp + HN(CH3)2", "log10 of the calculated channels' forward rate per second at 200, 300 and 400 °C": {"ωB97M-V": [-5.3, -1.1, 1.3], "PBE0-D3(BJ)": [-4.9, -0.8, 2.1], "r²SCAN-D4": [-5.4, -1.2, 1.8], "ωB97M(2)": [-5.5, -1.2, 1.6]}}, "NH3": {"fastest_at_400_°C": "NH3 → NH2 + H", "log10 of a ceiling on the calculated channels' forward rate per second at 200, 300 and 400 °C": {"ωB97M-V": [-38.2, -29.6, -23.6], "PBE0-D3(BJ)": [-36.8, -28.6, -22.7], "r²SCAN-D4": [-36.3, -28.1, -22.3], "ωB97M(2)": [-38.4, -29.8, -23.8], "CCSD(T)": [-37.9, -29.4, -23.5]}}}}, "simulated_growth": {"about": "Simulated every 25 °C. Growth is the metal's atoms a nm² in the last cycle, and counts from 0.15. It's unlimited, as in chemical vapour deposition, if it's over 30 or if a dose of the precursor by itself still deposits over a quarter as much after 200 to 1,900 s of it, on the shared steps, which lack any traps or routes that this cycle's add. That deposit may then still be changing, by tenfold or more. What one reactant deposits otherwise is named at about that share, and etching is a net loss of the metal. Such rates assume an endless supply of gas. Self-limited growth needn't be saturated, since the cycle may clear the residues that stop a reactant by itself. A window is where growth is self-limited, the metal's share of the deposit is within 9 at.% of the film's, the precursor doesn't go on depositing with its residues, and no foreign solid is named. One is named only if it's favoured at the end of every dose (in unlimited growth, of the precursor's), among the elements and the incomplete set of compounds, nearly all binary, that were calculated. The face also has to hold over one atom a nm² of each of its foreign elements, even if only in whole ligands, so a solid may be favoured within a window too. Of several, the one that gains most for each of its atoms is named, though another may be more stable. Here a deposit with over 7 N for 6 Hf is off the film's composition too, since Hf3N4 would otherwise count as HfN. Wherever growth passed those tests as self-limited, up to five cycles were also run with the precursor's dose 100 times as long, and likewise with that of any co-reactant with Al or Zn. The precursor's part of a deposit is its metal, and that co-reactant's is all the rest. Unless that part was then under 4.5 atoms a nm², or under 7.5 times the usual growth, whole runs followed with the dose 10 and 100 times as long, and one that swings gives its mean. A rise from one length to the next is steep if each usual dose's length adds over 0.15 atoms a nm², and over a quarter of the usual growth. Growth doesn't count as self-limited where that part passes 45 atoms a nm² (80 for the precursor on a metal, with a co-reactant of Si or B, or with one of Al or Zn where the precursor alone deposits under 0.15) with or after a steep rise, even if it then levels off. Where the hundredfold dose gave under 45, but over 13.5 and over 22.5 times the usual growth, a dose 1,000 times as long was run too, which counts only if its own rise is steep. All those runs start from the clean face, which a longer dose can poison sooner, so a rise can be missed. The amounts are given up to 400 °C, and not for the further runs. All four functionals put every checked deposition from a halide, a carbonyl or RuO4 too far uphill, by about half of its enthalpy's mean size, so a lack of growth, or etching, may be false even where they agree.", "doubt": "On a nitride the model has only some of the states through which a real cycle may run, and the metal has to lose its halogens and organic ligands before it joins the film. That can decide the outcome, so a lack of growth may be false. In rev-vdW-DF2 a deposit of another composition grows at 475 to 650 °C, which doesn't count as the film. At 475 °C the solids gain 1.3 N for each Hf. What the precursor deposits by itself may be the film, or a solid that would soon cover the face, though it grows at this face's rates. The precursor's carbon has no sink in the model's main runs, so any that stays shuts the face, and limits the growth by assumption. A lack of deposition by the precursor alone, or a window's upper end, is therefore no sign that it's stable. In the other limit, if its carbon can also become graphite with no barrier, which may be too easy, the precursor alone first goes on depositing at 500 °C in rev-vdW-DF2. Only bare C atoms and chains become graphite, so any other fragments can jam the face, and delay that by over 100 K. Near or below the simulated amounts of NH2*, DFT's layers rebuild the face or react, so their saturation is unsure, and a real face may go on reacting.", "rev-vdW-DF2": {"outcomes": {"50 to 125 °C": "no growth of HfN", "150 to 325 °C": "no growth of HfN, with solid C favoured", "350 to 450 °C": "no growth of HfN", "475 to 525 °C": "self-limited growth, off the film's composition", "550 to 575 °C": "self-limited growth, off the film's composition; a dose converts or removes nearly all of the main solid within reach, so the amounts may depend on that assumed depth", "600 °C": "unlimited growth, off the film's composition, with solid C favoured; a dose converts or removes nearly all of the main solid within reach, so the amounts may depend on that assumed depth", "625 °C": "unlimited growth, off the film's composition, with solid HfC favoured; a dose converts or removes nearly all of the main solid within reach, so the amounts may depend on that assumed depth", "650 °C": "unlimited growth, off the film's composition, with solid HfC favoured"}, "°C": [100, 150, 200, 250, 300, 350, 400], "Hf in a cycle": [0, 0, 0, 0, 0.0086, 0.012, 0.014], "N in a cycle": [0, 0, 0, 0.0061, 0.011, 0.016, 0.019], "Hf from the precursor alone, with no sink for its carbon": [0, 0, 0, 0, 0, 0, 0], "Hf from the precursor alone, if its residues can form solids, and its carbon graphite, with no barrier": [0, 0, 0, 0, 0, 0, 0], "still_changing_in_the_last_cycle": "175 °C", "C left in broken ligands by its first dose": [1.6, 2.0, 0.094, 0.67, 4.8, 12, 15], "at_400_°C_where_the_cycles_give_no_growth": {"left_on_each_nm2": {"cyclo[CCHCHCHCH]*": 2.6}, "most_limiting_step": "(Cp)* + H* → CpH*, in the dose and purge of Hf(N(CH3)2)3Cp. Its barrier on the bare face is 1.42 eV. Made ten times faster both ways, it raises the growth a few cycles later from 0.014 to 0.22, the most of 44 tried that pile up no residue. Over the last 20 of 200 more cycles the mean growth is 0.29 with that haste, and 0.014 without."}}, "r²SCAN+rVV10": {"outcomes": {"50 to 125 °C": "no growth of HfN", "150 to 425 °C": "no growth of HfN, with solid C favoured", "450 to 500 °C": "no growth of HfN", "525 to 575 °C": "self-limited growth, off the film's composition", "600 to 625 °C": "self-limited growth, off the film's composition; a dose converts or removes nearly all of the main solid within reach, so the amounts may depend on that assumed depth; the precursor by itself deposits more if its residues can form HfC", "650 °C": "unlimited growth, off the film's composition, with solid HfC favoured; a dose converts or removes nearly all of the main solid within reach, so the amounts may depend on that assumed depth; the precursor by itself deposits more if its residues can form HfC"}, "°C": [100, 150, 200, 250, 300, 350, 400], "Hf in a cycle": [0, 0, 0, 0.0053, 0.0092, 0.0069, 0.009], "N in a cycle": [0, 0, 0, 0.0071, 0.012, 0.0092, 0.012], "Hf from the precursor alone, with no sink for its carbon": [0, 0, 0, 0, 0, 0, 0], "Hf from the precursor alone, if its residues can form solids, and its carbon graphite, with no barrier": [0, 0, 0, 0, 0, 0, 0], "still_changing_in_the_last_cycle": "350 °C", "C left in broken ligands by its first dose": [4.3, 4.2, 3.3, 2.7, 2.9, 9.2, 11], "at_400_°C_where_the_cycles_give_no_growth": {"left_on_each_nm2": {"cyclo[CCHCHCHCH]*": 2.6, "NH*": 1.5, "NH2*": 0.12, "CN*": 0.066}, "most_limiting_step": "Hf(N(CH3)2)3(Cp)* → Hf(N(CH3)2)2(Cp)* + N(CH3)2*, in the dose and purge of Hf(N(CH3)2)3Cp. Its barrier on the bare face is 0.00 eV. Made ten times faster both ways, it raises the growth a few cycles later from 0.009 to 0.016, the most of 41 tried that pile up no residue. Over the last 20 of 200 more cycles the mean growth is 0.015 with that haste, and 0.009 without."}}, "optB88-vdW": {"outcomes": {"50 to 150 °C": "no growth of HfN", "175 to 375 °C": "no growth of HfN, with solid C favoured", "400 to 475 °C": "no growth of HfN", "500 to 525 °C": "unlimited growth, off the film's composition, with solid C favoured", "550 °C": "unlimited growth, off the film's composition, with solid C favoured; a dose converts or removes nearly all of the main solid within reach, so the amounts may depend on that assumed depth", "575 to 600 °C": "unlimited growth, off the film's composition, with solid HfC favoured; a dose converts or removes nearly all of the main solid within reach, so the amounts may depend on that assumed depth", "625 to 650 °C": "unlimited growth, off the film's composition, with solid HfC favoured"}, "°C": [100, 150, 200, 250, 300, 350, 400], "Hf in a cycle": [0, 0, 0, 0.0083, 0.015, 0.019, 0.017], "N in a cycle": [0, 0, 0.0064, 0.011, 0.021, 0.025, 0.023], "Hf from the precursor alone, with no sink for its carbon": [0, 0, 0, 0, 0, 0, 0], "Hf from the precursor alone, if its residues can form solids, and its carbon graphite, with no barrier": [0, 0, 0, 0, 0, 0, 0], "C left in broken ligands by its first dose": [3.1, 3.0, 1.0, 1.8, 6.8, 12, 12], "at_400_°C_where_the_cycles_give_no_growth": {"left_on_each_nm2": {"cyclo[CCHCHCHCH]*": 2.5, "NH*": 0.091, "CN*": 0.058}, "most_limiting_step": "(Cp)* + H* → CpH*, in the dose and purge of Hf(N(CH3)2)3Cp. Its barrier on the bare face is 1.44 eV. Made ten times faster both ways, it raises the growth a few cycles later from 0.017 to 0.12, the most of 47 tried that pile up no residue. Over the last 20 of 200 more cycles the mean growth is 0.15 with that haste, and 0.017 without."}}, "RPBE": {"outcomes": {"50 to 650 °C": "no growth of HfN"}, "°C": [100, 150, 200, 250, 300, 350, 400], "Hf in a cycle": [0, 0, 0, 0, 0, 0, 0], "N in a cycle": [0, 0.017, 0, 0, 0, 0, 0], "Hf from the precursor alone, with no sink for its carbon": [0, 0, 0, 0, 0, 0, 0], "Hf from the precursor alone, if its residues can form solids, and its carbon graphite, with no barrier": [0, 0, 0, 0, 0, 0, 0], "C left in broken ligands by its first dose": [0, 0, 0, 0, 0, 0, 0], "at_400_°C_where_the_cycles_give_no_growth": {"left_on_each_nm2": {"NH*": 0.51}}}, "rev-vdW-DF2, if every adsorbate crowds every other": {"50 to 200 °C": "no growth of HfN", "225 to 275 °C": "no growth of HfN, with solid C favoured", "300 to 425 °C": "self-limited growth, off the film's composition, with solid C favoured", "450 °C": "self-limited growth, off the film's composition", "475 to 500 °C": "self-limited growth, off the film's composition; a dose converts or removes nearly all of the main solid within reach, so the amounts may depend on that assumed depth", "525 to 600 °C": "unlimited growth, off the film's composition, with solid C favoured; a dose converts or removes nearly all of the main solid within reach, so the amounts may depend on that assumed depth", "625 to 650 °C": "unlimited growth, off the film's composition, with solid HfC favoured"}}, "one_simulated_cycle": {"about": "Cycle 5 of rev-vdW-DF2's simulation at 475 °C, on each nm². Only the largest amounts are given.", "doses": [{"dose": "Hf(N(CH3)2)3Cp", "gases_given_off_less_taken_up": {"H2(g)": 0.82, "HCN(g)": 0.52, "C2H4(g)": 0.17, "Hf(N(CH3)2)3Cp(g)": -0.17, "C2H2(g)": 0.11, "CH3(g)": 0.048, "CpH(g)": 0.023}, "left_after_its_purge": {"cyclo[CCHCHCHCH]*": 2.6}, "change_in_solids": {"HfN(s)": 0.69, "Hf3N4(s)": -0.17}}, {"dose": "NH3", "gases_given_off_less_taken_up": {"H2(g)": 1500, "NH3(g)": -1000, "N2(g)": 500, "CpH(g)": 0.11, "C2H4(g)": 0.019, "C2H2(g)": 0.011, "HCN(g)": 0.0077}, "left_after_its_purge": {"cyclo[CCHCHCHCH]*": 2.5}, "change_in_solids": {"HfN(s)": -0.69, "Hf3N4(s)": 0.23}}]}, "simulated_window_up_to_400_°C": {"rev-vdW-DF2": "none", "r²SCAN+rVV10": "none", "optB88-vdW": "none", "RPBE": "none", "agreement": "No functional has one.", "rev-vdW-DF2, if every adsorbate crowds every other": "none"}}